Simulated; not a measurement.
{"formula": "Y2HfP3", "space_group": "I4/mmm", "property": "orbital make-up of the electronic states", "method": {"name": "r²SCAN, with Löwdin's projections of the states", "program": "our DFT code", "known_error": "In our tests on 61 crystals, our DFT code and VASP agreed within 0.05 eV on a centre and 1 point on a share nine times in ten, but another choice of orbitals often changes a share by 10 to 60% of itself, and typically moves a centre by 0.1 eV, or by 0.3 for an early metal's d and 0.7 for a metal's p."}, "notes": ["Our DFT code projects the states on free atoms' orbitals, made orthogonal by Löwdin's method, and our own script averages over energy, so counts and shares are approximate.", "A shell's centre is the mean energy of the middle 80% of its filled states, over all its element's atoms, and its marks are the means around their 10% and 90% points. Its count includes its share of the bonds, so a formally empty shell has one too.", "Energies are from the Fermi level, and states are counted down to −17 eV. A shell may have gaps between its marks, so its centre is a mean and needn't be a level. Weight in a distant band can pull a mark far out, and the centre too.", "Densities of states are of both spins, and are converged to about 5%, except beside narrow peaks and in dips. Those at the Fermi level are averaged over about 0.1 eV, so beside a steep edge they take in its tail.", "The rest of the states lies in shells that aren't named, such as most elements' outer s, or in no orbital, as between the atoms. Most metals' empty p shells aren't projected on, so their neighbours' counts and shares take in part of that weight.", "The d shell of Y is wide enough to take in part of the neighbours' states, so its weight in the filled states and at the Fermi level can be too high.", "These states are calculated without spin–orbit coupling, which would split Hf 5d."], "values": {"filled_shells": {"Y 4d": {"electrons_per_atom": 2.1, "centre_eV": null, "lower_mark_eV": null, "upper_mark_eV": -1.4}, "Hf 5d": {"electrons_per_atom": 2.8, "centre_eV": null, "lower_mark_eV": null, "upper_mark_eV": -1.0}, "P 3p": {"electrons_per_atom": 3.9, "centre_eV": -3.36, "lower_mark_eV": -4.9, "upper_mark_eV": -2.0}}, "states_at_the_fermi_level_per_eV_per_atom": 0.24, "mean_states_per_eV_per_atom_in_ranges_from_the_fermi_level": {"−1.5 to 0 eV": 0.14, "−0.3 to 0 eV": 0.21, "0 to 0.3 eV": 0.26, "0 to 1.5 eV": 0.44}, "shares_at_the_fermi_level_percent": {"Y 4d": 38, "Hf 5d": 37, "P 3p": 19, "the rest": 6}, "states_at_the_fermi_level_per_eV_per_atom_of_its_element": {"Y 4d": 0.27, "Hf 5d": 0.52, "P 3p": 0.089}}, "structure": {"cell": {"a": 3.904, "c": 16.479}, "sites": [["Y", "4e", 0, 0, 0.3331], ["Hf", "2a", 0, 0, 0], ["P", "2b", 0, 0, 0.5], ["P", "4e", 0, 0, 0.1603]], "relaxed_in": "r²SCAN", "starting_structure": "a calculated one from the Alexandria database"}, "ground_state": {"method": "r²SCAN", "program": "our DFT code", "energy_above_hull_meV_per_atom": 55, "magnetic_order": "none"}, "notes_on_the_results": {"notes": ["Part of Y 4d lies far down, among the s bands, which pull its lower mark down to −9.9 eV, and can pull its centre too, which comes out at −3.75 eV, so neither is given as a value.", "Part of Hf 5d lies far down, among the s bands, which pull its lower mark down to −8.9 eV, and can pull its centre too, which comes out at −3.66 eV, so neither is given as a value.", "Within 1.5 eV of the Fermi level the density of states, per eV and atom and averaged over about 0.1 eV, is highest (0.73) at the upper end of that range. Within 1.5 eV of the Fermi level it is lowest (0.10) at −1.05 eV."]}, "run_times": {"this_property": ["Our DFT code, r²SCAN single point with density of states (6 atoms, 9×9×9 k-mesh, 17×17×17 k-mesh for the density of states): 14 s on 16 vCPUs (AMD EPYC)."]}}